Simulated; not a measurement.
{"formula": "CoP2", "space_group": "Pnnm", "property": "plasma frequency and Fermi velocity", "method": {"name": "r²SCAN", "program": "The DFT code and BoltzTraP2 26.3.1", "known_error": "In our tests on 28 metals, its plasma frequencies missed the measured ones by 13% in the median and were mostly too high, most of all in the magnets Fe and FeSn, at 1.7 and 2.6 times the measured."}, "notes": ["BoltzTraP2 interpolated the bands from 430 irreducible k-points. The sums over the Fermi surface are at 300 K, without spin–orbit coupling. The plasma frequency is Drude's, unscreened. All electrons are taken to have one mean free path λ, which isn't calculated. Correlations that make electrons heavier are left out.", "The remaining notes are on the crystal's structure and ground state.", "A measured crystal that otherwise matches it is reported with a distortion to a lower symmetry, which the calculated one lacks.", "r²SCAN puts the magnetic metals Cr, Fe and Co too low in energy beside many of their compounds, so one that has been made can seem unstable, most of all where that element is among its competing phases."], "values": {"plasma_frequency_eV": 3.35, "rms_fermi_velocity_1e5_m_per_s": 4.44, "resistivity_times_mean_free_path_1e-16_ohm_m2": 19.8, "lowest_plasma_frequency_eV": 2.38, "highest_plasma_frequency_eV": 4.56, "resistivity_times_mean_free_path_along_best_axis_1e-16_ohm_m2": 10.6, "resistivity_times_mean_free_path_along_worst_axis_1e-16_ohm_m2": 39.8}, "structure": {"cell": {"a": 4.755, "b": 5.536, "c": 2.955}, "sites": [["Co", "2a", 0, 0, 0], ["P", "4g", 0.1791, 0.3715, 0]], "relaxed_in": "r²SCAN", "starting_structure": "a calculated one from the Alexandria database"}, "ground_state": {"method": "r²SCAN", "program": "dft", "energy_above_hull_meV_per_atom": 36, "magnetic_order": "none"}, "notes_on_the_results": {"notes": ["The plasma frequency is 4.56 eV along c, 2.69 along a and 2.38 along b, with a root mean square of 3.35. On their own k-mesh, these sums have 0.28 states per eV and atom at the Fermi level.", "The resistivity times λ is 10.6 × 10⁻¹⁶ Ω m² along c, 31.6 along a and 39.8 along b, with a harmonic mean of 19.8.", "The remaining notes are on the crystal's structure and ground state.", "The crystal lies 36 meV per atom above another structure of this formula, a measured one (COD 1536136) in space group P2_1/c."]}, "run_times": {"this_property": ["r²SCAN single point with band energies, 2 runs (6 atoms, 540 k-points): 8 s (bands at 168 k-points) and 9 s (bands at 320 k-points) on 4 vCPUs (AMD EPYC).", "r²SCAN single point with band energies (6 atoms, 540 k-points, bands at 430 k-points): 3 s on 16 vCPUs (AMD EPYC).", "BoltzTraP2, band interpolation and Boltzmann transport, 2 runs (6 atoms, 2 bands): 4 s (168 irreducible k-points) and 4 s (430 irreducible k-points) on 4 vCPUs (AMD EPYC).", "Together these used 2.5 vCPU-minutes."]}}